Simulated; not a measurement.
{"formula": "K3Cd2Cl7", "space_group": "I4/mmm", "property": "spin–orbit splittings at the band edges", "method": {"name": "r²SCAN with spin–orbit coupling", "program": "dft", "known_error": "In our tests on 11 semiconductors with no atom heavier than tellurium, r²SCAN's split-off energies were typically 5% under the measured ones (in Carrier and Wei, arXiv:cond-mat/0403409), while its gaps are usually too narrow, and its spin splittings have had only one test against measurement (Sakano et al., arXiv:1205.3005)."}, "notes": ["The bands, and so the gap, were made self-consistent with spin–orbit coupling, with no atom moved.", "The crystal has an inversion, which with time reversal keeps every level twofold, so no band's spins are split.", "Coordinates of k are in the reciprocal axes of the conventional cell.", "The remaining notes are on the crystal's structure and ground state.", "The gap of a halide in r²SCAN+rVV10 is typically 25 to 35% too narrow, by our tests."], "structure": {"cell": {"a": 5.159, "c": 25.542}, "sites": [["K", "2a", 0, 0, 0], ["K", "4e", 0, 0, 0.1789], ["Cd", "4e", 0, 0, 0.3973], ["Cl", "2b", 0, 0, 0.5], ["Cl", "4e", 0, 0, 0.2979], ["Cl", "8g", 0, 0.5, 0.0966]], "relaxed_in": "r²SCAN+rVV10", "starting_structure": "a calculated one from the Alexandria database"}, "values": {"r²SCAN_gap_without_the_coupling_eV": 3.27, "r²SCAN_gap_with_the_coupling_eV": 3.27, "valence_top_at": "near k = (0.49, 0.12, 0.17)", "conduction_bottom_at": "Γ", "valence_spin_splitting_meV": 0, "valence_spin_splitting_coefficient_α_eV_Å": 0, "conduction_spin_splitting_meV": 0, "conduction_spin_splitting_coefficient_α_eV_Å": 0}, "ground_state": {"method": "r²SCAN+rVV10", "program": "dft", "energy_above_hull_meV_per_atom": 49, "magnetic_order": "none"}, "notes_on_the_results": {"notes": ["Without the coupling, neither edge is a threefold level that lies clear of the other bands, so no split-off energy is given."]}, "run_times": {"this_property": ["r²SCAN single point, 2 runs (12 atoms): 9 s (25 k-points) and 29 s (100 k-points) on 4 vCPUs (Intel Xeon).", "r²SCAN single point with band energies, 3 runs (12 atoms, 25 k-points): from 12 s (bands at 10 k-points) to 16 s (bands at 32 k-points) on 4 vCPUs (Intel Xeon), summing to 42 s.", "r²SCAN+SOC single point with band energies (12 atoms, 25 k-points, with a search for the band edges over many further k-points): 37 s on 16 vCPUs (Intel Xeon).", "Together these used 15 vCPU-minutes."]}}